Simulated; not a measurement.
{"title": "Electromigration: the electrons' wind on Zr as it jumps into a vacancy of Al3Zr", "method": "Plane-wave PAW DFT, at 570 eV with a Fermi–Dirac smearing of 0.1 eV and no spin–orbit coupling, in a cell of 72 sites at the cold lattice. r²SCAN relaxed this named jump's ends, from shaken starts, and its path, by a nudged elastic band of five images that also tried three routes to the side, and searched its start and top for lower electronic states. Other routes through the crystal weren't searched here. On a spline through that band, and with no further relaxation, 27 images (half of them by symmetry) gave self-consistent Hamiltonians on 4×4×4 k-points, which the program projected on s, p and d orbitals on 2×2×2. The highest energy is that of a parabola through the top three. The wind is from our own script, and not from that program. It sets each Hamiltonian into the infinite crystal, solves for the scattered waves at the Fermi level (broadened by 0.06 eV) to all orders, fills them as a current would with one relaxation time for all, and sums their work on the atom and its yielding neighbours. Between images it interpolates the Hamiltonians by a cubic, and takes more points of that wherever the force peaks. PBEsol, RPBE and LAK take the same path, scaled to each one's own volume of the crystal, and start from the same spin state. This is a jump in the bulk, whereas atoms in a thin line mostly move along its boundaries and faces. LAK's energies aren't given.", "our tests": "From cells of 64 sites to ones of 108 or 125, r²SCAN's K changed by 1 to 11% for the own atoms of Al, Cu and Mo, by 9 µΩ·cm (over half of a value near zero) for Rh's, and by 40% for Ni in NiAl. From about 100 sites to twice as many, it changed by 7% for that jump and by 4% for one of Al in CuAl2. Twice as many images changed it by 2% or less for Mn in Cu and Nb in Al3Nb, by 3 and 12 µΩ·cm (17% and nearly all, of values near zero) for Ir in IrAl and Rh in RhSi, and by 6 to 48% for Co in Cu, Rh, Ir, W and Co2Si, whose electronic state seems to switch on the way. A band of 11 images changed it by at most 5% in five crooked jumps, and twice the broadening raised Mo's by 11%. On unrelaxed jumps in PBEsol, a rough second route through the program's own linear response gave the force at the top within about 15% in Cu and Al and 35% in Mo. The single relaxation time is untested, and matters most where electrons and holes nearly cancel.", "lab check": "This method missed its lab check. Against 14 firmly measured effective charges times resistivities, nearly all in noble or simple metals, the main method had the wrong sign in 1 (sodium, whose cold cell distorted), and erred by a factor of 1.7 on average, with a wrong sign counted as tenfold. Against 14 less certain ones it had the wrong sign in 4, and the factor was 3.3. In transition metals its sign was wrong in 3 of 4. Most measurements include the direct force, and laboratories differ severalfold. We found none for Ru, Mo, Rh, Ir, W or a compound.", "host": {"formula": "Al3Zr", "structure": "D023", "space group": "I4/mmm (139)", "a, b and c in r²SCAN, Å": [4.002, 4.002, 17.221]}, "jump": {"sites": "from the Zr site to another", "length, Å": 4.0, "in units of a, b and c": [0.0, -1.0, 0.0], "its path, in r²SCAN": "With its copies this jump leads only within layers. The path bends 1.6 Å off the straight line. It passes through a well 1.0 eV deep, and so is really more than one hop."}, "result": {"about": "K is the current's work over the whole jump, divided by the jump's length, the charge e and the current density. It's negative where the atom is pushed along the electrons' flow, towards the anode, and K over the metal's resistivity is the wind's part of this jump's effective charge Z*. The field's direct force isn't in it. An element's measured Z* combines all the jumps that carry it through the crystal, and a solute's also has the flow of vacancies around it.", "the wind's coefficient K, in µΩ·cm, for a current along the jump": {"r²SCAN": -317, "PBEsol": -346, "RPBE": -342, "LAK": -315}, "K with the Fermi level 0.05 eV lower and higher, in r²SCAN": [-308, -326], "direction": "As calculated, with the current along the jump, the wind pushes it along the electrons' flow in each method, and their range is 9% of their mean. K's real sign may be the opposite, since this method often had the wrong sign against the few, uncertain measurements in transition metals. This record's doubts may reach the sign too.", "the size of its mean force at 10 MA/cm², in r²SCAN, eV/µm": 0.32, "the highest energy over the start, with no current, eV": {"r²SCAN": 5.27, "PBEsol": 5.43, "RPBE": 4.99}, "rates": {"about": "The common logarithm of (kT/h) exp(−E/kT), per second, for this jump once the vacancy is there, with the highest energy as E. The prefactor is assumed, so it may be a power of ten or two off. In our tests, larger cells changed such barriers by up to 7%, or by up to about 2.5 powers of ten at 105 °C.", "105 °C": {"r²SCAN": -57.3, "PBEsol": -59.5, "RPBE": -53.6}, "400 °C": {"r²SCAN": -26.3, "PBEsol": -27.5, "RPBE": -24.2}}}, "along the path, in r²SCAN": {"the atom's progress along the jump at each image, Å": [0.0, -0.04, -0.06, -0.04, 0.01, 0.13, 0.3, 0.52, 0.76, 1.01, 1.25, 1.5, 1.74, 1.99, 2.24, 2.49, 2.74, 3.0, 3.25, 3.49, 3.7, 3.87, 3.99, 4.04, 4.05, 4.04, 4.0], "energy at each image, eV": [0.0, 0.28, 0.89, 1.54, 2.07, 2.6, 3.39, 4.38, 5.1, 5.27, 5.07, 4.7, 4.39, 4.28, 4.39, 4.7, 5.07, 5.27, 5.1, 4.38, 3.39, 2.6, 2.07, 1.54, 0.89, 0.28, 0.0], "K in each stretch between images, µΩ·cm (none where the atom advances under 0.08 Å, though the work there counts in the whole)": [null, null, null, null, -98, 19, 295, 51, -453, -661, -686, -654, -659, -654, -639, -666, -644, -448, 52, 299, 19, -101, null, null, null, null], "its nearest atoms in r²SCAN, Å": {"at the start": ["2 Al at 2.83", "3 Al at 2.84", "1 Al at 2.85", "1 Al at 2.86", "1 Al at 2.88", "1 Al at 3.00", "2 Al at 3.02", "1 Al at 3.03"], "at the top": ["1 Al at 2.71", "1 Al at 2.73", "1 Al at 2.79", "1 Al at 2.85", "1 Al at 2.87", "1 Al at 2.94", "1 Al at 3.07"]}, "the whole defect's resistivity, µΩ·cm per at.%": {"by our script, with Ziman's formula, along the jump": {"at the start": 37.6, "at the middle image": 77.4}, "at the start, as a mean over directions": {"by that formula": 49.5, "by the program's own solver, in r²SCAN": 45.8}}}, "doubts": ["Some of these results are doubtful; see the notes after them."], "series": ["The electrons' wind on the host atoms in conductors for wiring"], "structures, in r²SCAN": {"crystal": {"primitive vectors, Å": [[0.0, -4.0022, 0.0], [-4.0022, 0.0, 0.0], [2.0011, -2.0011, -8.6106]], "atoms, Å": ["Zr -2.0011 -2.0011 -6.5657", "Zr 0 -4.0022 -2.0449", "Al -2.0011 0 0", "Al 0 -2.0011 0", "Al 0 -2.0011 -4.3053", "Al -2.0011 -4.0022 -4.3053", "Al -2.0011 -2.0011 -2.1613", "Al 0 -4.0022 -6.4493"], "supercell, in primitive vectors": [[0, 3, 0], [-3, 0, 0], [1, 2, 1]]}, "the jump's two sites, Å": [[-2.0011, -2.0011, -6.5657], [-2.0011, -6.0033, -6.5657]], "the atom and its nearest at the start, from its first site": ["Zr -0.003 -0.001 -0.003", "Al -2.004 1.998 0.125", "Al 2.002 1.997 0.128", "Al -1.899 -2.107 0.101", "Al 1.897 -2.107 0.099", "Al -1.988 -0.021 -2.041", "Al 1.988 -0.023 -2.039", "Al 0.001 1.999 -2.052", "Al 0 -2.057 -2.014", "Al -0.002 -1.982 2.254", "Al -2.011 -0.003 2.255", "Al 2.008 -0.004 2.257", "Al -0.001 1.998 2.276", "Zr -3.991 -0.015 -0.007", "Zr 3.989 -0.016 -0.007", "Zr 0.001 3.998 -0.003", "Zr 0.002 -0.002 -4.088", "Al 0 -0.001 4.386", "Al -1.946 -4.003 -2.011", "Al 1.948 -4.005 -2.014"], "the atom and its nearest at the top, from its first site": ["Zr -0.906 -0.979 0.252", "Al 0.216 -2.116 2.445", "Al -2.134 0.156 2.408", "Al 0.026 -2.094 -2.126", "Al -2.67 -1.969 -1.753", "Al -1.908 0.357 -2.08", "Al 1.794 -2.121 0.096", "Al -1.919 1.921 0.142", "Zr -4.044 -0.024 -0.094", "Al -0.001 1.932 2.234", "Al 1.991 -0.005 2.252", "Al 1.905 -0.04 -1.971", "Al -1.981 -3.985 2.187", "Al -3.936 -1.982 2.216", "Al 0.108 1.997 -2.024", "Al 1.905 1.903 0.103", "Al -1.813 -4.272 -2.013", "Zr -3.986 -3.927 -0.081", "Al 0.042 0.008 4.384", "Zr -1.971 -1.991 4.472", "Zr 0.04 0.021 -4.135"]}, "notes_on_the_results": {"doubts": ["Even the cell's outer half moves by 0.17 Å (rms), so the strain fills the cell. The host may have distorted as a whole, and then neither K nor the energies are a lone jump's.", "Another atom moves 2.4 Å from its site on the way."]}, "run_times": ["r²SCAN relaxation of the perfect crystal (8 atoms): 19 s on 8 vCPUs (AMD EPYC).", "r²SCAN relaxations and nudged elastic band in the DFT code (71 atoms): 2,048 s on 16 vCPUs (AMD EPYC).", "r²SCAN single points along a jump, with their models in local orbitals, in the DFT code (71 atoms): 6,673 s on 16 vCPUs (Intel Xeon).", "PBEsol stresses of the perfect crystal, for its volume, in the DFT code (8 atoms): 44 s on 8 vCPUs (AMD EPYC).", "PBEsol single points along a jump, with their models in local orbitals, in the DFT code (71 atoms): 6,184 s on 16 vCPUs (Intel Xeon).", "RPBE stresses of the perfect crystal, for its volume, in the DFT code (8 atoms): 45 s on 8 vCPUs (AMD EPYC).", "RPBE single points along a jump, with their models in local orbitals, in the DFT code (71 atoms): 2,007 s on 16 vCPUs (AMD EPYC).", "LAK stresses of the perfect crystal, for its volume, in the DFT code (8 atoms): 39 s on 8 vCPUs (AMD EPYC).", "LAK single points along a jump, with their models in local orbitals, in the DFT code (71 atoms): 3,098 s on 16 vCPUs (Intel Xeon).", "r²SCAN residual resistivity in the DFT code (71 atoms): 119 s on 16 vCPUs (AMD EPYC)."]}